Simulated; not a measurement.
{"formula": "FeB2O4", "space_group": "P-1", "property": "electronic permittivity and Born charges", "method": {"name": "HSE06 perturbation theory, with the ions held, on the structure from r²SCAN+U (U = 2.5 eV on Fe), in its magnetic order", "program": "dft", "known_error": "In our tests of HSE06 on 15 magnetic insulators, beside four in which it gave no value or didn't finish, the electronic permittivity was typically 6% from the measured one, and no crystal's mean error was much over 10%, except in two compounds of Eu, whose values were 20 and 51% too high."}, "notes": ["The indices and the reflectance, at normal incidence, hold well below the gap and above the vibrations, and the polarisability is by Clausius and Mossotti's relation. A single permittivity is a mean over directions, and the single index and the reflectance follow from the mean electronic permittivity. The principal indices are listed lowest first, and the birefringence is their spread.", "Tensors have x along a and y in the plane of a and b, and a Born tensor is that of the atom at its site's listed position, with a row for each direction of the field. An element's sites are numbered in the structure's order.", "The structure's stability wasn't tested in HSE06.", "The remaining notes are on the crystal's structure and ground state.", "In our tests on oxides, the gap in r²SCAN with a U missed measured ones by 0.5 eV on average, and was about as often too wide as too narrow.", "r²SCAN+U can choose the wrong magnetic order, or give one to a crystal that really has none."], "structure": {"cell": {"a": 4.434, "b": 5.5, "c": 5.657, "alpha": 120.13, "beta": 89.89, "gamma": 105.55}, "sites": [["Fe", "2i", 0.255, 0.5054, 0.1626], ["B", "2i", 0.121, 0.1231, 0.4184], ["B", "2i", 0.3775, 0.8759, 0.797], ["O", "2i", 0.0215, 0.2059, 0.6975], ["O", "2i", 0.0374, 0.7812, 0.728], ["O", "2i", 0.462, 0.2177, 0.4403], ["O", "2i", 0.4789, 0.7933, -0.0043]], "relaxed_in": "r²SCAN+U (U = 2.5 eV on Fe)", "starting_structure": "a calculated one from the Materials Project"}, "values": {"electronic_permittivity": 3.36, "refractive_index": 1.83, "principal_refractive_indices": [1.812, 1.822, 1.862], "birefringence": 0.05, "reflectance_below_the_gap": 0.086, "electronic_polarisability_Å3_per_formula_unit": 5.96, "electronic_permittivity_tensor": [[3.42, -0.03, 0.06], [-0.03, 3.3, -0.03], [0.06, -0.03, 3.34]], "born_charges_e": [{"site": "Fe", "mean": 2.49, "tensor": [[2.4, -0.18, -0.12], [-0.16, 2.65, 0.04], [-0.04, -0.01, 2.42]]}, {"site": "B1", "mean": 2.51, "tensor": [[2.68, -0.05, 0.04], [0.06, 2.62, -0.26], [0.03, -0.35, 2.23]]}, {"site": "B2", "mean": 2.39, "tensor": [[2.45, 0.21, 0], [0.09, 2.02, -0.03], [0.04, 0.09, 2.71]]}, {"site": "O1", "mean": -1.93, "tensor": [[-1.6, 0.22, 0.31], [0.08, -1.99, -0.21], [0.25, -0.1, -2.18]]}, {"site": "O2", "mean": -1.82, "tensor": [[-2.24, 0.11, -0.46], [0.02, -1.8, 0.37], [-0.44, 0.38, -1.41]]}, {"site": "O3", "mean": -1.81, "tensor": [[-2.25, -0.33, 0.17], [-0.36, -1.22, 0.07], [0.24, 0.07, -1.96]]}, {"site": "O4", "mean": -1.84, "tensor": [[-1.44, 0.03, 0.06], [0.26, -2.27, 0.01], [-0.07, -0.08, -1.8]]}]}, "ground_state": {"method": "r²SCAN+U", "program": "dft", "energy_above_hull_meV_per_atom": 17, "magnetic_order": "antiferromagnetic"}, "run_times": {"this_property": ["HSE06 single point (28 atoms, 12 k-points, spin-polarised): 2.7 min on 16 vCPUs (Intel Xeon).", "HSE06 DFPT permittivity and Born charges with their ground state (28 atoms, 12 k-points, spin-polarised): 14 min on 16 vCPUs (Intel Xeon).", "Together these used 4.4 vCPU-hours."]}}